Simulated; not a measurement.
{"formula": "RbAg2PSe4", "space_group": "I-42m", "property": "orbital make-up of the electronic states", "method": {"name": "r²SCAN+rVV10, with Löwdin's projections of the states", "program": "our DFT code", "known_error": "In our tests on 61 crystals, our DFT code and VASP agreed within 0.05 eV on a centre and 1 point on a share nine times in ten, but another choice of orbitals often changes a share by 10 to 60% of itself, and typically moves a centre by 0.1 eV, or by 0.3 for an early metal's d and 0.7 for a metal's p."}, "notes": ["Our DFT code projects the states on free atoms' orbitals, made orthogonal by Löwdin's method, and our own script averages over energy, so counts and shares are approximate.", "A shell's centre is the mean energy of the middle 80% of its filled states, over all its element's atoms, and its marks are the means around their 10% and 90% points. Its count includes its share of the bonds, so a formally empty shell has one too.", "Energies are from the valence-band top, and states are counted down to −12 eV, or −17 for Rb 4p, P 3p and Se 4p. A shell may have gaps between its marks, so its centre is a mean and needn't be a level. Weight in a distant band can pull a mark far out, and the centre too.", "The shares of the highest filled and the lowest empty state are means over any states that are degenerate with them. Those within 0.3 eV can differ, since a flatter band nearby can outweigh that state.", "These states are calculated without spin–orbit coupling, which would split Rb 4p and Se 4p.", "The remaining notes are on the crystal's structure and ground state.", "r²SCAN+rVV10 puts Cu's and Ag's filled d levels too high, so such a compound's gap is typically 0.6 to 1.1 eV too narrow, and can close."], "caution": "Some of these results are doubtful; see the notes after them.", "values": {"filled_shells": {"Rb 4p": {"electrons_per_atom": 6.0, "centre_eV": -11.01, "lower_mark_eV": -11.1, "upper_mark_eV": -10.8}, "Ag 4d": {"electrons_per_atom": 9.9, "centre_eV": -3.9, "lower_mark_eV": -4.8, "upper_mark_eV": -2.4}, "P 3p": {"electrons_per_atom": 2.9, "centre_eV": null, "lower_mark_eV": null, "upper_mark_eV": -3.9}, "Se 4p": {"electrons_per_atom": 4.7, "centre_eV": -3.2, "lower_mark_eV": -6.5, "upper_mark_eV": -1.1}}, "shares_within_0.3_eV_of_the_valence_band_top_percent": {"Se 4p": 74, "Ag 4d": 22, "P 3p": 1, "the rest": 3}, "shares_within_0.3_eV_of_the_conduction_band_bottom_percent": {"Se 4p": 18, "Ag 4d": 1, "the rest": 81}, "shares_of_the_highest_filled_state_percent": {"Se 4p": 76, "Ag 4d": 22, "the rest": 2}, "shares_of_the_lowest_empty_state_percent": {"Se 4p": 11, "the rest": 89}}, "structure": {"cell": {"a": 6.987, "c": 8.528}, "sites": [["Rb", "2a", 0, 0, 0], ["Ag", "4d", 0, 0.5, 0.25], ["P", "2b", 0, 0, 0.5], ["Se", "8i", 0.186, 0.186, 0.3546]], "relaxed_in": "r²SCAN+rVV10", "starting_structure": "a calculated one, made by putting other elements into a structure from the Materials Project or the Crystallography Open Database and relaxing it with the learned potential PET-OMat"}, "ground_state": {"method": "r²SCAN+rVV10", "program": "our DFT code", "energy_above_hull_meV_per_atom": 14, "magnetic_order": "none"}, "notes_on_the_results": {"notes": ["Part of P 3p lies far down, among the s bands, which pull its lower mark down to −13.8 eV, and can pull its centre too, which comes out at −7.39 eV, so neither is given as a value.", "The highest energy at which Rb 4p holds most of the states is −10.87 eV, and the next band begins 0.80 eV above that.", "The rest of the states lies in shells that aren't named, such as most elements' outer s, or in no orbital, as between the atoms. At the conduction-band bottom it is so large that the named shells are a poor description. Most metals' empty p shells aren't projected on, so their neighbours' counts and shares take in part of that weight."]}, "run_times": {"this_property": ["Our DFT code, r²SCAN+rVV10 single point with density of states (8 atoms, 6×6×6 k-mesh, 11×11×11 k-mesh for the density of states): 32 s on 16 vCPUs (Intel Xeon)."]}}